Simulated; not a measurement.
{"formula": "Ti3PS3", "space_group": "I4_132", "property": "relaxed structure and formation energy", "method": {"name": "r²SCAN", "program": "dft", "known_error": "On compounds other than oxides and halides in our tests, it missed measured formation enthalpies by 0.06 eV per atom and volumes by 1.6% on average. Its competing phases and elements may have used any of our builds. Put on one zero, their energies agreed within 0.13 meV per atom in nine of ten, but about one magnetic run in fifty ended in another state."}, "notes": ["A learned potential took the relaxation's first steps, and DFT finished it. No distortion of lower symmetry was looked for, except any that an order of spins or orbitals brings, so the crystal may be unstable against one.", "The hull is built from a list of measured and predicted phases of these elements, in the same method. Most of those were relaxed by a learned potential and then loosely by DFT, which in a few left the potential's cell as it was.", "In our tests the cohesive energies of 22 transition metals missed by 0.4 eV per atom on average, and a compound carries its elements' errors in proportion.", "Our list of phases has no other structure of this formula, so none was compared."], "caution": "Some of these results are doubtful; see the notes after them.", "structure": {"cell": {"a": 9.856}, "sites": [["Ti", "24g", 0.125, 0.1203, 0.3703], ["P", "8a", 0.125, 0.125, 0.125], ["S", "24h", 0.125, 0.3748, 0.8752]], "relaxed_in": "r²SCAN", "before_relaxation": {"source": "a calculated one from the Alexandria database", "space_group": "I4_132", "cell": {"a": 9.856}, "sites": [["Ti", "24g", 0.125, 0.1213, 0.3713], ["P", "8a", 0.125, 0.125, 0.125], ["S", "24h", 0.125, 0.3761, 0.8739]]}}, "values": {"formation_energy_eV_per_atom": -1.497, "energy_above_hull_meV_per_atom": 51, "cohesive_energy_eV_per_atom": 5.25, "band_gap_eV": 0.0, "states_at_fermi_level_per_eV_per_atom": 0.3, "unenhanced_sommerfeld_coefficient_mJ_per_K2_per_mol_of_atoms": 0.71, "density_g_per_cm3": 3.76, "volume_Å3_per_atom": 17.1, "magnetic_order": "none", "dimensions_of_bonding": 3, "is_polar": false, "nearest_neighbours_Å": {"Ti–P": 2.42, "Ti–S": 2.46}, "neighbours": {"Ti": "2 P at 2.42 Å and 4 S (2 at 2.46 and 2 at 2.51 Å) [TiP₂S₄ octahedron]", "P": "6 Ti at 2.42 Å", "S": "4 Ti (2 at 2.46 and 2 at 2.51 Å)"}, "shortest_distances_of_other_pairs_Å": {"Ti–Ti": 3.35}, "lowest_mixture_of_other_formulas": [{"formula": "Ti2S3", "space_group": "Cc", "share_of_atoms": 0.714, "formation_energy_eV_per_atom": -1.641, "structure_is_by_analogy": true}, {"formula": "TiP", "space_group": "P6_3/mmc", "share_of_atoms": 0.286, "formation_energy_eV_per_atom": -1.314, "structure_is_from": "the Materials Project"}], "energy_above_that_mixture_meV_per_atom": 51}, "notes_on_the_results": {"notes": ["The states at the Fermi level are averaged over about 0.1 eV. Its bands overlap so little that this average may be what gives it most of them, so they and the Sommerfeld coefficient are only rough.", "Through its 2 P and 4 S, Ti shares edges with 9 Ti, and corners with 4 Ti (Ti–P/S–Ti 178 to 179°).", "The formation energy is relative to ω-Ti (lower in r²SCAN than its usual form), black P (measured enthalpies usually start from red P or else from white P, which lies higher) and orthorhombic S₈.", "No lower state came from starting with parallel spins.", "Any gap is under 0.05 eV, as the valence and conduction bands touch or nearly do."]}, "run_times": {"relaxation_and_ground_state": ["The learned potential PET-MAD, first guess at the structure, which DFT may not use (28 atoms): 14 s on 4 vCPUs (AMD EPYC).", "r²SCAN single point, 4 runs (28 atoms): from 20 s (4×4×4 k-mesh, light settings) to 40 s (4×4×4 k-mesh, spin-polarised, light settings) on 4 vCPUs (Intel Xeon), summing to 2.1 min.", "r²SCAN single point (28 atoms, 6×6×6 k-mesh): 15 s on 16 vCPUs (AMD EPYC).", "r²SCAN relaxation (28 atoms, 5×5×5 k-mesh, 5 steps): 18 s on 16 vCPUs (Intel Xeon).", "r²SCAN single point with band energies (28 atoms, 5×5×5 k-mesh, bands at 29 k-points): 20 s on 16 vCPUs (Intel Xeon).", "Together these used 23 vCPU-minutes."]}}